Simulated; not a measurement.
{"formula": "TlMnFeS3", "space_group": "P-1", "property": "magnetic ground state among collinear orders", "method": {"name": "r²SCAN", "program": "dft", "known_error": "On metals of V to Ni other than oxides and halides in our tests, it told rightly whether a magnet has a net moment or is an antiferromagnet in 82 of 96, made strong magnets' net moments 14% too large on average, and gave moments to 13 of 22 that have no magnetic order. Its competing phases and elements may have used any of our builds. Put on one zero, their energies agreed within 0.13 meV per atom in nine of ten, but about one magnetic run in fifty ended in another state."}, "notes": ["The moments are spins alone, and a site's is that within a sphere whose radius is about 0.4 of its atom's shortest bond.", "A label such as S3 counts that element's sites, in the structure's order.", "The values with spin–orbit coupling rest on a further run, with no atom moved and the spins started along c. All the others leave it out.", "Plain r²SCAN's moments in the antiferromagnetic metals that we tested were about right where the measured ones are large, but 1 to 2 μB too high where those are about 2 μB or less. Plain r²SCAN also gives moments, small or large, to many metals that have no magnetic order.", "Without a U, r²SCAN can turn an insulating sulfide or selenide with moments into a metal, as r²SCAN did GaV₄S₈ in our tests, though most such metals had no gap in HSE06 either."], "caution": "Some of these results are doubtful; see the notes after them.", "values": {"magnetic_order": "antiferromagnetic", "kind_of_order_is_decided_in_this_method": true, "net_moment_μB_per_formula_unit": 0.0, "site_moments_μB": {"Mn": [3.9, -3.9], "Fe": [3.24, -3.24], "S3": [0.09, -0.09], "S1": [0.07, -0.07], "S2": [0.03, -0.03]}, "with_spin_orbit": {"sizes_of_spin_moments_μB": {"Mn": 3.9, "Fe": 3.24}}, "without_it_on_the_same_k_points": {"sizes_of_spin_moments_μB": {"Mn": 3.9, "Fe": 3.24}}, "list_of_orders": [{"order": "the ground state's order (spins opposed in half of the Fe–Fe pairs at 2.75 Å, half of the Fe–Mn pairs at 3.47 Å, none at 5.08 Å and none at 5.76 Å)", "energy_meV_per_magnetic_atom": -185}, {"order": "spins opposed in half of the Fe–Fe pairs at 2.75 Å, half of the Fe–Mn pairs at 3.47 Å, all at 5.08 Å and none at 5.76 Å", "energy_meV_per_magnetic_atom": -183}, {"order": "spins opposed in half of the Fe–Fe pairs at 2.75 Å, half of the Fe–Mn pairs at 3.47 Å, none at 5.08 Å and all at 5.76 Å", "energy_meV_per_magnetic_atom": -177}, {"order": "spins opposed in all of the Fe–Fe pairs at 2.75 Å, all of the Fe–Mn pairs at 3.47 Å, none at 5.08 Å and none at 5.76 Å", "energy_meV_per_magnetic_atom": -113}, {"order": "Fe opposed to Mn (spins opposed in none of the Fe–Fe pairs at 2.75 Å, all of the Fe–Mn pairs at 3.47 Å, all at 5.08 Å and all at 5.76 Å)", "energy_meV_per_magnetic_atom": -85}, {"order": "parallel spins", "energy_meV_per_magnetic_atom": 0}]}, "structure": {"cell": {"a": 3.548, "b": 7.527, "c": 10.821, "alpha": 72.99, "beta": 88.24, "gamma": 89.1}, "sites": [["Tl", "2i", 0.2217, 0.0047, 0.2819], ["Mn", "2i", 0.2167, 0.5329, 0.1214], ["Fe", "2i", 0.2552, 0.492, 0.5983], ["S", "2i", 0.2391, 0.3129, 0.4569], ["S", "2i", 0.2655, 0.6852, 0.8878], ["S", "2i", 0.281, 0.2998, 0.8025]], "relaxed_in": "r²SCAN", "starting_structure": "a calculated one from the Alexandria database"}, "ground_state": {"method": "r²SCAN", "program": "dft", "energy_above_hull_meV_per_atom": 62}, "notes_on_the_results": {"notes": ["By their coarse meshes of k-points, the list's energies can be several meV off.", "The crystal's relaxation began in space group P2_1/m with 12 atoms in the primitive cell, and didn't keep that symmetry.", "Spins are parallel out to 2.68 Å, and opposed in all of the Fe–Fe pairs at 2.81 Å and in all of the Mn–Mn pairs at 3.25 Å. The spins form (100) layers 1.7 to 1.9 Å apart, two up and two down.", "This is the lowest state found from 39 collinear starts. The list's distances and energies, per Mn or Fe atom, are from rougher runs with fewer k-points, on one structure close to the final one. With the two compared states relaxed and with the full k-points, this state lies 56 meV per Mn or Fe atom below the state that parallel spins led to. Some spins of a parallel start turned over by themselves, so there is no relaxed parallel state to compare with. The list leaves out further states, from −52 up."]}}